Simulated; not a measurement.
{"material": "amorphous Ge₃₅Sb₂₄Te₂₉S₁₂", "family": "infrared chalcogenide glasses", "design": {"base": "Ge", "second": "Te", "second_percent": 29, "third": "S", "third_percent": 12, "fourth": "Sb", "fourth_percent": 24}, "nominal_atomic_percent": {"Ge": 35.0, "S": 12.0, "Sb": 24.0, "Te": 29.0}, "method": "A learned potential (a NEP) cooled 6 melts of about 100 atoms (starting temperature 1200 K) at 0.7 K/ps, under 0.3 GPa, and another, PET-MAD, annealed them. r²SCAN+rVV10 then relaxed each glass's atoms and volume at 0 K. The melts were cooled under a load, which was chosen to bring six trial glasses near their measured densities. So fast a quench leaves more disorder than a real glass has, and the composition may really crystallise or unmix. The cells were relaxed in r²SCAN+rVV10 at one k-point, without spin, first by VASP and then more tightly by our DFT code, which moved a cell's atoms by up to 0.16 Å. The density, the neighbours, the spectrum and HSE06's levels are our DFT code's, of the cells as it left them. The moduli, the formation energy and any dielectric constant are VASP's, of the cells as VASP had left them. A cell counts as relaxed if no force is over 0.15 eV/Å. A learned potential proposes how the ions follow a strain or a field, and directions in which it slides are pinned. That can leave one cell's modulus a fifth too high. The moduli are Voigt's averages, an upper bound. Neighbours are counted within 0.4 Å of the sum of their covalent radii but not across four-membered rings, and their means are over the atoms. The mean bond length averages each kind of bond's median. The formation energy is from the elements' crystals and molecules, whose runs had their own cutoff and k-meshes, with no correction. The electrons' responses are plain r²SCAN's. The spectrum is our DFT code's, of independent electrons on a 2×2×2 mesh, with the empty bands raised by HSE06's shift. Tauc's line is fitted where α is 100,000 to 400,000 per cm. The index is at 1550 nm, from that spectrum alone. The index leaves out the defects' absorption, below the Tauc gap or under 0.25 eV in r²SCAN. A nearly gapless cell's index can be a fifth from the others'. In plain r²SCAN the mean gap of the cells is 0.49 eV at Γ, but 0.31 eV on the spectrum's mesh, so a gap at Γ can overstate a cell's band gap.", "check_against_measurements": {"summary": "Against measurements on chalcogenide films and glasses, this method's mean error, and its root-mean-square error in a change, were: density 3% low and 4% (32 cases, and 1 with no value); Young's modulus 14% low and 20% (32 cases); index 7% high and 11% (18 cases); dielectric constant κ 4% high and 24% (8 cases, and 2 with no value); Tauc gap 22% low and 29% (27 cases). Over amorphous materials of all sorts, they were 1% high and 2% for 50 bond lengths, and 1% high and 13% for 53 coordination numbers. Between like materials the Tauc gap did no better than predicting no change. There were too few cases to judge dielectric constant κ. No formation energy or thermal conductivity was compared. The check didn't have our DFT code's relaxation, spectra and levels, so the errors with those are untested.", "properties": {"density": {"bar": "met", "least_change_taken_as_resolved": "10%"}, "Young's modulus": {"bar": "missed, with an error in a change of 20%, against a bar of 13% and 44% for predicting no change", "least_change_taken_as_resolved": "22%"}, "refractive index": {"bar": "missed, with an error in a change of 11%, against a bar of 3.5% and 22% for predicting no change", "least_change_taken_as_resolved": "13%"}, "mean bond length": {"bar": "missed, with an error in a change of 2.7% among films, against a bar of 2% and 22% for predicting no change", "least_change_taken_as_resolved": "4%"}, "mean coordination number": {"bar": "missed, with an error in a change of 13% (15% among films), against a bar of 10% and 69% for predicting no change", "least_change_taken_as_resolved": "17%"}}, "failed": {"Tauc gap, between like materials": "an error in a change of 29%, against a bar of 9% and 24% for predicting no change"}}, "density_g_per_cm3": {"mean": 5.347, "standard_error": 0.038, "cells": 6}, "youngs_modulus_gpa": null, "refractive_index": {"mean": 4.689, "standard_error": 0.067, "cells": 6}, "static_dielectric_constant": {"mean": 29.575, "standard_error": 2.476, "cells": 3}, "tauc_gap_ev": {"mean": 0.54, "standard_error": 0.064, "cells": 6}, "mean_coordination": {"mean": 2.997, "standard_error": 0.018, "cells": 6}, "mean_bond_length_angstrom": {"mean": 2.656, "standard_error": 0.003, "cells": 6}, "formation_energy_ev_per_atom": {"mean": 0.024, "standard_error": 0.002, "cells": 6}, "reuss_lower_bound_on_youngs_modulus_gpa": null, "neighbours": {"Ge": {"Ge": {"number": 0.886, "median_distance_angstrom": 2.5}, "S": {"number": 0.643, "median_distance_angstrom": 2.305}, "Sb": {"number": 0.757, "median_distance_angstrom": 2.697}, "Te": {"number": 1.386, "median_distance_angstrom": 2.706}}, "S": {"Ge": {"number": 1.875, "median_distance_angstrom": 2.305}, "Sb": {"number": 0.389, "median_distance_angstrom": 2.52}}, "Sb": {"Ge": {"number": 1.104, "median_distance_angstrom": 2.697}, "S": {"number": 0.194, "median_distance_angstrom": 2.52}, "Sb": {"number": 1.014, "median_distance_angstrom": 2.913}, "Te": {"number": 0.826, "median_distance_angstrom": 2.871}}, "Te": {"Ge": {"number": 1.672, "median_distance_angstrom": 2.706}, "Sb": {"number": 0.684, "median_distance_angstrom": 2.871}}}, "spectrum": {"note": "Near and below the gap it includes the defect states that so fast a quench leaves. There one cell's transition can dominate, and so coarse a mesh can exaggerate it. Points that those lowest transitions dominate are left out.", "photon_energy_ev": [1.0, 1.5, 2.0, 2.5, 3.0, 3.5], "epsilon_2": [7.805, 12.636, 15.789, 16.955, 17.164, 16.178]}, "each_cells_hse06_gap_between_levels_at_gamma_ev": [0.699, 0.678, 0.856, 0.638, 0.514, 0.801], "hse06_shift_of_the_spectrum_ev": 0.256, "each_cells_refractive_index": [4.684, 4.524, 4.465, 4.751, 4.916, 4.859], "notes_on_the_results": {"why_null": "Values of youngs_modulus_gpa and reuss_lower_bound_on_youngs_modulus_gpa that aren't known to be sound are left out.", "remarks": ["Cell 2 gave no response to a field. As VASP had left it, its electrons didn't converge along every axis, and its response is left out.", "HSE06's highest filled and lowest empty levels at Γ may be a defect's.", "HSE06's shift is how much further apart it puts the six levels on each side of the gap, on average, than r²SCAN does.", "Tauc's line is fitted to the cells' mean r²SCAN spectrum of independent electrons, raised by HSE06's shift, where α is 100,000 to 400,000 cm⁻¹.", "The cells that have a spectrum have a mean density of 5.347 g/cm³.", "These cells' mean spectrum absorbs at the index's wavelength (α is about 50,000 cm⁻¹), so that figure is the real part."]}, "run_times": ["melt and quench on a learned NEP in LAMMPS, and an anneal on PET-MAD-S 1.6, 6 runs (100 atoms): 1,374 to 1,559 s each on 4 vCPUs (AMD EPYC).", "r²SCAN+rVV10 relaxation in our DFT code, 6 runs (100 atoms): 70 to 190 s each on 8 vCPUs (AMD EPYC, Intel Xeon).", "r²SCAN optical spectrum and HSE06 levels in our DFT code, 6 runs (100 atoms): 99 to 203 s each on 16 vCPUs (AMD EPYC, Intel Xeon)."]}